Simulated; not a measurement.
{"formula": "C22H36N2O8S2", "space_group": "P-1", "property": "Bader charges", "method": {"name": "r²SCAN+rVV10, with Bader's analysis of the density", "program": "our DFT code", "known_error": "In our tests on over 100 crystals, our DFT code's and VASP's mean charges of an element differed by 0.01 e in the median, and by about 0.3 e at most, in perchlorates, where our DFT code's match a calculation with all the electrons."}, "notes": ["Sites are numbered by element in the order of the structure's list, and are given only where an element's atoms differ by 0.05 e or more.", "A Bader charge is not an oxidation state: in a salt it's usually smaller, and in an alloy it also counts how the atoms share the space.", "Our own script averages the atoms' charges, and gives any maximum of the density on a bond between two like atoms of a non-metal or metalloid to those atoms.", "The remaining notes are on the crystal's structure and ground state.", "In a crystal of molecules, the gap in r²SCAN+rVV10 was typically 35 to 45% narrower than by G₀W₀ in our tests."], "values": {"mean_charges_e": {"C": 0.08, "H": 0.12, "O": -1.34, "N": -1.17, "S": 3.38}, "charges_of_unlike_sites_e": {"C1": -0.04, "C2": 0.33, "C3": -0.02, "C4": -0.02, "C5": -0.01, "C6": -0.04, "C7": -0.03, "C8": 0.5, "C9": -0.21, "C10": -0.01, "C11": 0.5, "H1": 0.03, "H2": 0.5, "H3": 0.1, "H4": 0.07, "H5": 0.04, "H6": 0.08, "H7": 0.02, "H8": 0.03, "H9": 0.5, "H10": 0.03, "H11": 0.04, "H12": 0.5, "H13": 0.04, "H14": 0.01, "H15": 0.08, "H16": 0.03, "H17": 0.02, "H18": 0.07, "O1": -1.41, "O2": -1.11, "O3": -1.4, "O4": -1.42}, "mean_basin_volumes_Å3": {"C": 9.8, "H": 5.9, "O": 16.4, "N": 12.9, "S": 5.2}}, "structure": {"cell": {"a": 5.644, "b": 8.365, "c": 13.565, "alpha": 93.09, "beta": 97.56, "gamma": 106.95}, "sites": [["C", "2i", 0.0257, 0.1677, 0.1037], ["C", "2i", -0.0089, 0.1882, 0.5858], ["C", "2i", 0.0772, 0.0386, 0.0485], ["C", "2i", 0.1437, 0.707, 0.3629], ["C", "2i", 0.1725, 0.2426, 0.1939], ["C", "2i", 0.1635, 0.1268, 0.6595], ["C", "2i", 0.2816, 0.9858, 0.0882], ["C", "2i", 0.2852, 0.4803, 0.9305], ["C", "2i", 0.3744, 0.1887, 0.231], ["C", "2i", 0.4287, 0.0597, 0.1783], ["C", "2i", 0.4612, 0.3758, 0.9216], ["H", "2i", -0.0099, 0.4026, 0.6818], ["H", "2i", 0.0287, 0.3144, 0.4561], ["H", "2i", 0.1283, 0.3405, 0.2363], ["H", "2i", 0.1473, 0.9172, 0.4602], ["H", "2i", 0.0535, 0.0483, 0.7092], ["H", "2i", 0.131, 0.788, 0.9231], ["H", "2i", 0.1323, 0.4145, 0.97], ["H", "2i", 0.259, 0.7837, 0.314], ["H", "2i", 0.2525, 0.2263, 0.4846], ["H", "2i", 0.2668, 0.6632, 0.4165], ["H", "2i", 0.206, 0.5032, 0.8565], ["H", "2i", 0.2656, 0.4006, 0.5527], ["H", "2i", 0.2622, 0.0526, 0.6221], ["H", "2i", 0.3033, 0.2339, 0.7043], ["H", "2i", 0.3289, 0.8866, 0.0482], ["H", "2i", 0.3559, 0.2487, 0.8885], ["H", "2i", 0.3986, 0.5662, 0.1254], ["H", "2i", 0.4126, 0.981, 0.7926], ["O", "2i", 0.1876, 0.7033, 0.658], ["O", "2i", 0.4164, 0.6409, 0.9825], ["O", "2i", 0.4565, 0.1476, 0.4187], ["O", "2i", 0.4944, 0.4307, 0.3734], ["N", "2i", 0.1433, 0.2898, 0.5157], ["S", "2i", 0.4516, 0.727, 0.6502]], "relaxed_in": "r²SCAN+rVV10", "starting_structure": "a measured one from the Crystallography Open Database"}, "ground_state": {"method": "r²SCAN+rVV10", "program": "our DFT code", "energy_above_hull_meV_per_atom": 142, "magnetic_order": "none"}, "notes_on_the_results": {"notes": ["The remaining notes are on the crystal's structure and ground state.", "Its volume ends 9% smaller and its cell's c ends 6% shorter than in the measured structure from which it began. The calculation leaves out thermal and zero-point expansion."]}, "run_times": {"this_property": ["Our DFT code, r²SCAN+rVV10 single point with Bader charges (70 atoms, 80 k-points): 45 s on 16 vCPUs (AMD EPYC)."]}}